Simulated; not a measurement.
{"formula": "BaV2O6·H2O", "space_group": "P2_12_12_1", "property": "a calculation that gave no result", "of": "a U for most anions' p and metals' d shells, and the gap", "method": {"name": "ACBN0, starting from the crystal as relaxed in r²SCAN", "program": "Octopus 16.4", "in_general": "ACBN0 gives most anions' p shells and most metals' filled or filling d shells a U, from their Hartree–Fock energy, self-consistently in PBEsol without spin–orbit coupling. Its orbitals aren't orthogonalised, which can change gaps by 1 eV. A magnet starts from its ground state's order, and its orbitals' states aren't searched. On 67 crystals, four magnetic, our tests missed measured gaps by 0.5 eV on average, and by up to 2.4. Our own scripts read the gaps from them."}, "notes": ["Its times may leave out other runs that it had begun."], "structure": {"cell": {"a": 7.39, "b": 8.996, "c": 9.797}, "sites": [["Ba", "4a", 0.237, 0.1051, 0.4737], ["V", "4a", 0.0308, 0.7708, 0.6769], ["V", "4a", 0.2215, 0.4971, 0.4918], ["O", "4a", 0.0075, 0.2373, 0.6607], ["O", "4a", 0.0558, 0.5956, 0.5911], ["O", "4a", 0.1023, 0.3818, 0.3954], ["O", "4a", 0.1051, 0.8598, 0.3353], ["O", "4a", 0.1419, 0.6041, 0.0848], ["O", "4a", 0.1573, 0.3734, 0.8896], ["O", "4a", 0.2139, 0.8733, 0.6705], ["H", "4a", 0.0156, 0.8719, 0.2628], ["H", "4a", 0.152, 0.7599, 0.3258]], "relaxed_in": "r²SCAN", "starting_structure": "one from the Crystallography Open Database (Avtamonova et al., Izvestiya Akademii Nauk SSSR, Neorganicheskie Materialy, 1988), to which we added H by geometry"}, "notes_on_the_results": {"notes": ["The calculation was stopped at our limit on time or memory, which doesn't show that ACBN0 fails here."]}, "run_times": {"this_calculation": ["Octopus, PBEsol ACBN0 self-consistent DFT+U ground state, unfinished (48 atoms, 2×2×2 k-mesh, 44×54×58 real-space grid): 5.8 h on 32 vCPUs (Intel Xeon)."]}}